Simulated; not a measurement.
{"formula": "La2TiAu3Ge4", "space_group": "P-4m2", "property": "magnetocrystalline anisotropy and orbital moments", "method": {"name": "r²SCAN with spin–orbit coupling, in the projected form, by second variation, summed by tetrahedra", "program": "dft", "known_error": "On 20 ferromagnetic metals in our tests, given their measured structures and orders, it had the measured easy direction for 16 and the anisotropy constant within a factor of two for 10, but another order can reverse its sign. r²SCAN has no unique form for spins that can tilt. On 60 random magnets with small cells, in the DFT code but with smearing, older PAW data and coarser k-meshes, the spin–orbit part in its multicollinear form, which we trust less, differed from the projected form's by a median of 21%, and had the other sign for 6. In the projected form, second variation came within 10% of self-consistent runs for 56 of the 58 of those that had both."}, "notes": ["With so heavy an element, second variation can be a third off a self-consistent result.", "The anisotropy is for 0 K, and includes the dipolar energy. We haven't tested the orbital moments against measurements.", "An element's sites are numbered as they come in the structure.", "The remaining notes are on the crystal's structure and ground state.", "r²SCAN can give a metal moments that are too large, or that the real one lacks, and can choose the wrong order."], "caution": "Some of these results are doubtful; see the notes after them.", "structure": {"cell": {"a": 4.376, "c": 10.968}, "sites": [["La", "2g", 0, 0.5, 0.2571], ["Ti", "1a", 0, 0, 0], ["Au", "1b", 0.5, 0.5, 0], ["Au", "2g", 0, 0.5, 0.6322], ["Ge", "1c", 0.5, 0.5, 0.5], ["Ge", "1d", 0, 0, 0.5], ["Ge", "2g", 0, 0.5, 0.865]], "relaxed_in": "r²SCAN", "starting_structure": "a calculated one from the Alexandria database"}, "values": {"anisotropy_constant_MJ_per_m3": 0.073, "anisotropy_energy_meV_per_magnetic_atom": 0.096, "easy_axis": "c", "direction_is_clear_of_the_k_point_error": false, "spin_magnetisation_T": 0.06, "orbital_moments_μB": {"spins along c": {"La": -0.004, "Ti": -0.011, "Au1": 0.001}, "spins along [110]": {"La": -0.003, "Ti": -0.035, "Au1": 0.005}}}, "ground_state": {"method": "r²SCAN", "program": "dft", "energy_above_hull_meV_per_atom": 80, "magnetic_order": "ferromagnetic", "kind_of_order_is_decided_in_this_method": false}, "notes_on_the_results": {"notes": ["Spin–orbit coupling is added to the collinear state by second variation. In r²SCAN the spin moments within atomic spheres are La 0.05, Ti 0.72, Ge3 −0.03 μB.", "The easy axis comes out as c. Spins at right angles to it, along [110], cost 0.096 meV per magnetic atom more, so K = 0.073 MJ/m³, to within about 0.066 from the k-points and how they are summed. K is too near its error, so which direction is easier isn't settled.", "In meV per magnetic atom, the energy along [110] less that along c is made of +0.088 from spin–orbit coupling in second variation with smearing, +0.010 from removing the smearing and −0.002 from the dipolar fields between the atoms (without a sample's shape). Half the change in each element's spin–orbit energy is La +0.002, Ti −0.029, Au +0.154, Ge −0.041. That splits what two elements cause together equally between them, and would add up to the first part if second order were exact.", "Orbital moments are means over a site's atoms, projected on orthogonalised (Löwdin) atomic orbitals, in second variation, and positive where parallel to the atom's spin.", "The anisotropy field 2|K|/M would be 3.09 T and the hardness 5.09, but no field, magnetic hardness or energy product is given as a value, since K's sign isn't settled.", "The dipolar part is summed over the spin density of the run without spin–orbit coupling. It leaves out each atom's field on itself, taking an atom to be all the points that lie nearest to it. With touching spheres as the atoms, it would be −0.001 meV per magnetic atom, in place of −0.002.", "In its projected form, r²SCAN sees the spin density only along the direction that is being tested, so a tilt of the spins away from that direction has no exchange field.", "The finest k-mesh has 5,832 points. The directions' energies are summed on it by tetrahedra, which have no smearing but converge more slowly with the k-mesh. The density, the spin and orbital moments and the elements' shares have a Gaussian smearing of 0.1 eV. The PAW data and the cutoff, of 462 eV, are the defaults of the DFT code.", "The remaining notes are on the crystal's structure and ground state.", "The magnetic order is undecided, since the lowest states are too close to rank with confidence."]}, "run_times": {"this_property": ["r²SCAN single point (10 atoms, 216 k-points, spin-polarised): 47 s on 4 vCPUs (Intel Xeon).", "NumPy and SciPy, dipolar sum over the spin density: 7 s on 4 vCPUs (Intel Xeon).", "r²SCAN single point with force-theorem magnetic anisotropy, continued from the converged state, 2 runs (10 atoms, 216 k-points, spin-polarised): 5.4 min (1,728-point k-mesh for the non-self-consistent bands) and 13 min (5,832-point k-mesh for the non-self-consistent bands) on 4 vCPUs (Intel Xeon).", "Together these used 79 vCPU-minutes."]}}